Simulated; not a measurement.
{"formula": "SrBi2O4", "space_group": "R-3m", "property": "lattice thermal conductivity", "of": {"temperature_K": 300}, "method": {"name": "harmonic phonons by finite displacements in r²SCAN+rVV10", "program": "Our DFT code for the forces and phonopy 4.13 for the interpolation, with our own scripts for the force constants and sums", "known_error": "In our tests of r²SCAN, 11 of 136 crystals with a measured structure had an imaginary mode, and in 7 crystals whose lowest mode was at 20i to 73i cm⁻¹, VASP's lay within 9 cm⁻¹ of it."}, "notes": ["Wavevectors q are in the reciprocal axes of the conventional cell.", "The vibrations are calculated without spin–orbit coupling, which can shift them with such heavy atoms.", "The remaining notes are on the crystal's structure and ground state.", "Without spin–orbit coupling, a wide gap in r²SCAN+rVV10 of an oxide of Bi is typically within about 10% of the measured edge of absorption."], "values": {"conductivity_W_per_m_K": null}, "structure": {"cell": {"a": 3.966, "c": 29.43}, "sites": [["Sr", "3a", 0, 0, 0], ["Bi", "6c", 0, 0, 0.2275], ["O", "6c", 0, 0, 0.1041], ["O", "6c", 0, 0, 0.2957]], "relaxed_in": "r²SCAN+rVV10", "starting_structure": "a calculated one from the Alexandria database"}, "ground_state": {"method": "r²SCAN+rVV10", "program": "our DFT code", "energy_above_hull_meV_per_atom": 72, "magnetic_order": "none"}, "notes_on_the_results": {"notes": ["No conductivity was calculated, since the Boltzmann equation needs every phonon to be real.", "There are imaginary modes at 4 of the 8 wavevectors that were calculated. The lowest calculated mode is 67i cm⁻¹ at q = (1/4, 1/4, 3/2). It has 68% of its kinetic energy on O and 27% on Bi, and moves the atoms mostly perpendicular to c. O moves furthest. So the crystal would distort at 0 K, unless zero-point motion prevents it. Heat can make such a structure stable, which harmonic phonons can't show. The interpolation between the waves goes down to 151i cm⁻¹, which may be its own error.", "The remaining notes are on the crystal's structure and ground state.", "The crystal lies 72 meV per atom above another structure of this formula, one from the Materials Project in space group C2/m."]}, "run_times": {"this_property": ["Our DFT code, r²SCAN+rVV10 single point, 9 runs (7 atoms, 128 k-points): 9 to 15 s each on 4 vCPUs (AMD EPYC), summing to 2.1 min.", "Our DFT code, r²SCAN+rVV10 single point, 46 runs: from 8 s (14 atoms, 64 k-points) to 22 s (28 atoms, 32 k-points) on 16 vCPUs, summing to 11 min.", "Our DFT code, r²SCAN DFPT permittivity and Born charges with their ground state (7 atoms, 121 k-points, further k-points of its own for the field's response): 16 s on 4 vCPUs (AMD EPYC).", "phonopy, phonon spectrum and thermal properties from given force constants (7 atoms): 3 s on 4 vCPUs (AMD EPYC).", "phonopy, phonon density of states from given force constants (7 atoms): 2 s on 4 vCPUs (AMD EPYC).", "Together these used 3.2 vCPU-hours."]}}